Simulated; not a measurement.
{"conductor": "Ir (fcc)", "boundary": "Σ3 (112)[1-10] symmetric tilt boundary", "disorientation_deg": 60.0, "guest": "Sn", "series": ["The resistance that guests add to the Σ3 (112)[1-10] symmetric tilt boundary of Ir (fcc)", "The resistance that Sn adds to conductors' grain boundaries"], "method": "Landauer transmission at zero bias between two semi-infinite perfect crystals, from plane-wave PAW DFT in our DFT code, in r²SCAN, PBEsol, LAK (the meta-GGA of Lebeda, Aschebrock and Kümmel) and PBEsol+SOC (with spin–orbit coupling), all on one structure. The junction's potential comes from a slab of 62 atoms, with about 15 Å or more of each crystal, k-points that span 38 Å or more, a Gaussian smearing of 0.1 eV and no search for lower electronic states. Each crystal's potential comes from a bulk run of its own. The plane waves fade out smoothly around 570 eV in r²SCAN, 330 eV in PBEsol, 570 eV in LAK and 330 eV in PBEsol+SOC. The conductance per area, G, is averaged over the electrons' energies at 300 K, with the atoms at rest, and is summed over 1,166 inequivalent k-points in r²SCAN, which the program refined. With G₁ and G₂ the perfect crystals' ballistic conductances, the specific resistance is 1/G − (1/G₁ + 1/G₂)/2, a formula that takes the arriving electrons' directions to be randomised. 1 fΩ m² is 10⁻¹⁵ Ω m². Those sizes and methods are of the cell with 5.52 guests per nm². The clean boundary has the same cutoffs, in its own repeat.", "structure_found_by": "The clean boundary is flat, ordered and at 0 K. 2,336 trials on interatomic potentials, ranked by the learned potential PET-MAD, proposed its forms. r²SCAN relaxed the best in a periodic bicrystal, whose boundaries are about 13 Å apart, and this is the lowest that ended soundly, or the simplest that ties with it. It was then set between two perfect crystals at r²SCAN's lattice, which were held at the offset of that bicrystal's grains, and r²SCAN relaxed the 19 Å between them again, in a slab with about 7 Å or more of each. At 1.38 guests per nm², a learned potential proposed the guest's sites, r²SCAN relaxed 5 of them, and the lowest sound one was taken. Each denser cell starts from that site in a smaller repeat, with no new search, so it needn't be the lowest form at its coverage, and whether it would form wasn't calculated. Every cell was relaxed as a bicrystal with guests at one of its two boundaries, whose grains could part and slide, and then between perfect crystals as the clean one was. The guests are an ordered array, and not a random one. The dilute guest had no moment over 0.1 μB, so no cell has spin.", "tests": "On 15 ordered grain boundaries in 11 conductors, 25 Å of each crystal in the slab changed the resistance by at most 0.5%. Relaxing a region about 10 Å thicker around each of those boundaries changed its resistance by at most 2%. As a second code, SIESTA with TBtrans repeated 200 of our smaller ordered boundaries in PBEsol, on the same structures and by the same formula. Of those, 95 had a guest, and 183 were drawn at random. It gave no result on 2 more. Our DFT code's whole resistance differed from SIESTA's by a median 1.3%, and by at most 20%. In seven null tests, in which the guest was the host's own atom in a shaken supercell, the resistance came within 1.5% of the clean boundary's, and our margin for a real change is twice that. Without the refined run, what the guests add in the main method moved by a median 0.2% of the clean boundary's resistance, and by at most 3%, in 51 cells of 19 cases. A null test at copper's coherent twin was then 3.6% off, so without that run the margin is 7% at a boundary that reflects under a tenth.", "lab_check": "We found no usable measurement of what a known amount of an impurity adds to a boundary's resistance. On elemental metals' clean boundaries this method missed its lab check, as in earlier studies, since real polycrystals resisted up to several times as much.", "the_dilute_site": {"about": "In r²SCAN, PBEsol and RPBE, on r²SCAN's structures, scaled to each method's lattice, at a fixed length and at 0 K. A negative energy favours the boundary over the guest's lowest site in the bulk. In 20 tests, twice the area moved such an energy by about 0.04 eV on average (3 to 6% of the mean size), and by 0.2 eV at most. The lab check above isn't of these energies.", "sort": "in place of Ir", "distance_from_the_boundary's_plane_A": 0.51, "segregation_energy_eV": {"r²SCAN": -0.59, "PBEsol": -0.63, "RPBE": -0.58}}, "by_coverage": [{"guests_per_nm2": 1.38, "guests'_spacing_along_their_rows_and_between_those_A": [8.6, 8.4], "doubts": ["Some of these results are doubtful; see the notes after them."], "results": {"r²SCAN": {"specific_resistance_fOhm_m2": 0.642, "conductance_per_fOhm_m2": 0.8744, "perfect_crystal's_ballistic_conductance_per_fOhm_m2": 1.99, "percent_of_channels_reflected": 56.1, "program's_estimate_of_the_k_sum's_error_in_the_conductance_percent": 0.9}, "PBEsol": {"specific_resistance_fOhm_m2": 0.622, "conductance_per_fOhm_m2": 0.8933, "perfect_crystal's_ballistic_conductance_per_fOhm_m2": 2.01, "percent_of_channels_reflected": 55.6, "program's_estimate_of_the_k_sum's_error_in_the_conductance_percent": 0.9}, "LAK": {"specific_resistance_fOhm_m2": 0.678, "conductance_per_fOhm_m2": 0.8416, "perfect_crystal's_ballistic_conductance_per_fOhm_m2": 1.96, "percent_of_channels_reflected": 57.1, "program's_estimate_of_the_k_sum's_error_in_the_conductance_percent": 0.9}, "PBEsol+SOC": {"specific_resistance_fOhm_m2": 0.655, "conductance_per_fOhm_m2": 0.8467, "perfect_crystal's_ballistic_conductance_per_fOhm_m2": 1.9, "percent_of_channels_reflected": 55.4, "program's_estimate_of_the_k_sum's_error_in_the_conductance_percent": 0.9}}, "clean_boundary's_specific_resistance_fOhm_m2": {"r²SCAN": 0.575, "PBEsol": 0.563, "LAK": 0.603, "PBEsol+SOC": 0.602}, "added_resistance_fOhm_m2": {"r²SCAN": 0.067, "PBEsol": 0.06, "LAK": 0.075, "PBEsol+SOC": 0.053}, "added_as_percent_of_the_clean": {"r²SCAN": 12, "PBEsol": 11, "LAK": 12, "PBEsol+SOC": 9}, "agreement": "All 4 methods with a value have it raise the resistance, by 9% to 12%.", "in_r²SCAN": {"guest's_neighbours_within_1.25_times_its_shortest_bonds_A": {"Ir": [2.65, 2.65, 2.74, 2.74, 2.77, 2.77, 2.78, 2.78, 2.79, 2.87]}, "widening_over_the_clean_boundary_A": 0.06, "grains'_slide_from_the_start_A": 0.0, "largest_change_in_a_distance_under_3.5_A_from_the_start_A": 0.02, "guest's_Bader_charge_e": 1.11}, "notes_on_the_results": {"doubts": ["In r²SCAN and PBEsol and LAK and PBEsol+SOC this cell or the clean one lacks the second, refined self-consistent run, so their difference is less sure."]}}, {"guests_per_nm2": 2.76, "guests'_spacing_along_their_rows_and_between_those_A": [5.4, 6.7], "doubts": ["Some of these results are doubtful; see the notes after them."], "results": {"r²SCAN": {"specific_resistance_fOhm_m2": 0.735, "conductance_per_fOhm_m2": 0.8096, "perfect_crystal's_ballistic_conductance_per_fOhm_m2": 2.0, "percent_of_channels_reflected": 59.5, "program's_estimate_of_the_k_sum's_error_in_the_conductance_percent": 0.8}, "PBEsol": {"specific_resistance_fOhm_m2": 0.708, "conductance_per_fOhm_m2": 0.8284, "perfect_crystal's_ballistic_conductance_per_fOhm_m2": 2.01, "percent_of_channels_reflected": 58.7, "program's_estimate_of_the_k_sum's_error_in_the_conductance_percent": 0.8}, "LAK": {"specific_resistance_fOhm_m2": 0.781, "conductance_per_fOhm_m2": 0.7762, "perfect_crystal's_ballistic_conductance_per_fOhm_m2": 1.97, "percent_of_channels_reflected": 60.6, "program's_estimate_of_the_k_sum's_error_in_the_conductance_percent": 0.8}, "PBEsol+SOC": {"specific_resistance_fOhm_m2": 0.737, "conductance_per_fOhm_m2": 0.7919, "perfect_crystal's_ballistic_conductance_per_fOhm_m2": 1.9, "percent_of_channels_reflected": 58.4, "program's_estimate_of_the_k_sum's_error_in_the_conductance_percent": 0.8}}, "clean_boundary's_specific_resistance_fOhm_m2": {"r²SCAN": 0.575, "PBEsol": 0.563, "LAK": 0.603, "PBEsol+SOC": 0.602}, "added_resistance_fOhm_m2": {"r²SCAN": 0.161, "PBEsol": 0.146, "LAK": 0.178, "PBEsol+SOC": 0.135}, "added_as_percent_of_the_clean": {"r²SCAN": 28, "PBEsol": 26, "LAK": 29, "PBEsol+SOC": 22}, "agreement": "All 4 methods with a value have it raise the resistance, by 22% to 29%.", "in_r²SCAN": {"guest's_neighbours_within_1.25_times_its_shortest_bonds_A": {"Ir": [2.67, 2.67, 2.72, 2.72, 2.77, 2.77, 2.79, 2.79, 2.79, 2.87]}, "widening_over_the_clean_boundary_A": 0.13, "grains'_slide_from_the_start_A": 0.04, "largest_change_in_a_distance_under_3.5_A_from_the_start_A": 0.12, "guest's_Bader_charge_e": 1.14}, "notes_on_the_results": {"doubts": ["In r²SCAN and PBEsol and LAK and PBEsol+SOC this cell or the clean one lacks the second, refined self-consistent run, so their difference is less sure."]}}, {"guests_per_nm2": 5.52, "guests'_spacing_along_their_rows_and_between_those_A": [2.7, 6.7], "doubts": ["Some of these results are doubtful; see the notes after them."], "results": {"r²SCAN": {"specific_resistance_fOhm_m2": 0.855, "conductance_per_fOhm_m2": 0.7379, "perfect_crystal's_ballistic_conductance_per_fOhm_m2": 2.0, "percent_of_channels_reflected": 63.1, "program's_estimate_of_the_k_sum's_error_in_the_conductance_percent": 0.8}, "PBEsol": {"specific_resistance_fOhm_m2": 0.822, "conductance_per_fOhm_m2": 0.7586, "perfect_crystal's_ballistic_conductance_per_fOhm_m2": 2.02, "percent_of_channels_reflected": 62.4, "program's_estimate_of_the_k_sum's_error_in_the_conductance_percent": 0.8}, "LAK": {"specific_resistance_fOhm_m2": 0.92, "conductance_per_fOhm_m2": 0.7001, "perfect_crystal's_ballistic_conductance_per_fOhm_m2": 1.97, "percent_of_channels_reflected": 64.4, "program's_estimate_of_the_k_sum's_error_in_the_conductance_percent": 0.8}, "PBEsol+SOC": {"specific_resistance_fOhm_m2": 0.85, "conductance_per_fOhm_m2": 0.727, "perfect_crystal's_ballistic_conductance_per_fOhm_m2": 1.9, "percent_of_channels_reflected": 61.8, "program's_estimate_of_the_k_sum's_error_in_the_conductance_percent": 0.9}}, "clean_boundary's_specific_resistance_fOhm_m2": {"r²SCAN": 0.575, "PBEsol": 0.563, "LAK": 0.603, "PBEsol+SOC": 0.602}, "added_resistance_fOhm_m2": {"r²SCAN": 0.28, "PBEsol": 0.259, "LAK": 0.317, "PBEsol+SOC": 0.249}, "added_as_percent_of_the_clean": {"r²SCAN": 49, "PBEsol": 46, "LAK": 53, "PBEsol+SOC": 41}, "agreement": "All 4 methods with a value have it raise the resistance, by 41% to 53%.", "in_r²SCAN": {"guest's_neighbours_within_1.25_times_its_shortest_bonds_A": {"Ir": [2.68, 2.68, 2.75, 2.75, 2.77, 2.84, 2.85, 2.96], "Sn": [2.72, 2.72]}, "widening_over_the_clean_boundary_A": 0.24, "grains'_slide_from_the_start_A": 0.03, "largest_change_in_a_distance_under_3.5_A_from_the_start_A": 0.11, "guest's_Bader_charge_e": 0.93}, "notes_on_the_results": {"doubts": ["In r²SCAN and PBEsol and LAK and PBEsol+SOC this cell or the clean one lacks the second, refined self-consistent run, so their difference is less sure."]}}], "the_boundary": {"about": "In r²SCAN, for the clean boundary in the periodic bicrystal. A bond joins atoms within 3.28 Å. An atom is disturbed if its neighbours lie, as a root mean square, over a tenth of the shortest bond from their places in either grain.", "lattice_constants_A": [3.845, 3.845, 3.845], "energy_J_m2": 0.97, "excess_volume_A3_per_A2": 0.23, "repeat's_area_A2": 18.1, "the_boundary's_plane_is": "a glide plane", "disturbed_atoms_per_nm2": 33.1, "net_bonds_missing_per_nm2": 22.1, "shortest_distances_A": {"bicrystal": {"Ir–Ir": 2.62}, "bulk": {"Ir–Ir": 2.72}}}, "structure_at_5.52_guests_per_nm2": {"guest's_place_among_the_atoms_between_counted_from_0": 11, "repeat_in_the_plane_A": [[2.7188, 0.0, 0.0], [0.0, 6.6597, 0.0]], "lower_crystal": {"fills_the_heights_below_A": 3.247, "vectors_A": [[-2.7188, 0.0, 0.0], [0.0, -6.6597, 0.0], [1.3594, -2.2199, 0.7849]], "atoms_A": [["Ir", 2.037, 3.891, 6.779]]}, "atoms_between_A": [["Ir", 2.037, 6.11, 3.654], ["Ir", 0.678, 3.888, 4.413], ["Ir", 2.037, 1.66, 5.211], ["Ir", 0.678, 6.1, 6.023], ["Ir", 2.037, 3.885, 6.764], ["Ir", 0.678, 1.672, 7.54], ["Ir", 2.037, 6.117, 8.383], ["Ir", 0.678, 3.878, 9.115], ["Ir", 2.037, 1.672, 9.877], ["Ir", 0.678, 6.121, 10.761], ["Ir", 2.037, 3.929, 11.461], ["Sn", 0.678, 1.717, 12.376], ["Ir", 0.678, 5.049, 13.486], ["Ir", 2.037, 0.584, 14.391], ["Ir", 0.678, 2.85, 15.11], ["Ir", 2.037, 5.019, 15.849], ["Ir", 0.678, 0.609, 16.698], ["Ir", 2.037, 2.817, 17.461], ["Ir", 0.678, 5.031, 18.233], ["Ir", 2.037, 0.582, 19.027], ["Ir", 0.678, 2.81, 19.794], ["Ir", 2.037, 5.031, 20.593], ["Ir", 0.678, 0.593, 21.382], ["Ir", 2.037, 2.811, 22.155]], "upper_crystal": {"fills_the_heights_above_A": 22.555, "vectors_A": [[2.7188, 0.0, 0.0], [0.0, 6.6597, 0.0], [-1.3594, 2.2199, 0.7849]], "atoms_A": [["Ir", 2.037, 0.595, 19.023]]}}, "run_times": ["r²SCAN relaxation between two leads, in our DFT code, 2 runs (42 atoms): 56 to 159 s each on 16 vCPUs (AMD EPYC, Intel Xeon 6975P-C).", "r²SCAN relaxation of a bicrystal and its third vector, in our DFT code, 2 runs (128 atoms): 101 to 174 s each on 32 vCPUs (AMD EPYC, AMD EPYC 9755).", "r²SCAN relaxation between two leads, in our DFT code, 2 runs (84 to 168 atoms): 281 to 942 s each on 32 vCPUs (Intel Xeon).", "r²SCAN transmission in our DFT code (248 atoms): 342 s on one H100.", "PBEsol transmission in our DFT code (248 atoms): 246 s on one H100.", "LAK transmission in our DFT code (248 atoms): 369 s on one H100.", "PBEsol+SOC transmission in our DFT code, 2 runs (124 to 248 atoms): 458 to 1,524 s each on one H100.", "r²SCAN transmission in our DFT code, 2 runs (62 atoms): 892 to 3,582 s each on 16 vCPUs (Intel Xeon, Intel Xeon Platinum 8488C).", "PBEsol transmission in our DFT code, 2 runs (62 atoms): 503 to 1,421 s each on 16 vCPUs (Intel Xeon).", "LAK transmission in our DFT code, 2 runs (62 atoms): 877 to 1,548 s each on 16 vCPUs (Intel Xeon, Intel Xeon Platinum 8488C).", "PBEsol+SOC transmission in our DFT code, 2 runs (62 atoms): 1,005 to 5,487 s each on 32 vCPUs (AMD EPYC).", "r²SCAN relaxation of a bicrystal and its third vector, in our DFT code, 4 runs (32 to 64 atoms): 42 to 336 s each on 16 vCPUs (Intel Xeon, Intel Xeon 6975P-C).", "r²SCAN transmission in our DFT code (124 atoms): 1,549 s on 32 vCPUs (Intel Xeon).", "PBEsol transmission in our DFT code (124 atoms): 1,230 s on 32 vCPUs (AMD EPYC 9755).", "LAK transmission in our DFT code (124 atoms): 4,014 s on 32 vCPUs (Intel Xeon)."]}